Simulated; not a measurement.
{"formula": "Bi2O3", "space_group": "P-42_1c", "property": "barrier to an ion's migration", "of": {"ion": "Bi", "charge": 3, "mechanism": "vacancy", "path": "the easiest"}, "method": {"name": "r²SCAN in a supercell, on paths from nudged elastic bands in the learned potential PET-MAD", "program": "The DFT code, with UPET 0.3.1 and ASE 3.30 for the paths", "known_error": ""}, "notes": ["The barrier is the least energy, above the lowest form of one isolated vacancy, at which the hops that were found join into an endless path. The energy to make the vacancy, its binding to other defects, and zero-point motion are left out.", "The supercell has 80 atoms and repeats every 11.3 Å, with the crystal's lattice held. The vacancy is made by removing Bi³⁺, against a uniform background charge, so no polaron goes with it. A real vacancy may take a lower charge than that.", "The potential's own figures come from structures that the learned potential PET-MAD relaxed and DFT didn't. The potential was trained on r²SCAN, and has no notion of charge.", "Within one search, any second potential only recalculates the energies, with no atom moved, and its figures aren't given here.", "The search follows a limited number of forms and hops, and can miss a lower path.", "Fixed settings of the search for hops, unless a run says otherwise: BFGS relaxes the defect's forms to 0.015 eV/Å or for 150 steps, whichever comes first. Each hop is first relaxed halfway along, in up to 5 of the roomiest ways past the atoms in between. Only hops that may bear on a barrier, and a few more, get a band, by one of those ways. Another way gets one only if its middle lies below that band's top, so a lower way can be missed. A band starts with 5 to 9 images between its ends, and has springs of 1 eV/Å² and the improved tangent. FIRE moves it to 0.3 eV/Å or for 25 steps, and then, with its top image climbing and looser limits for the others, to 0.04 eV/Å or for 80 steps. A band that passes a resting place is split there. A top image that hasn't settled is then moved on its own, by BFGS. A hop is given up if its ends relax to other places, if over 0.12 eV/Å is left on its top image, or if an atom jumps over 2.2 Å between images. In a larger cell BFGS relaxes each form and saddle to 0.01 eV/Å or for 110 steps, with a saddle kept from moving along its unstable mode, or along its band if none is found. It counts as lost there if its fastest atom's distance to one of its 4 nearest neighbours changes by over 0.3 Å. Any band still running 120 minutes into the search is stopped, and so is any relaxation at 180 minutes.", "Fixed settings of the denser bands in PET-MAD: up to 12 hops that still have no saddle, and may decide the easiest path or the barrier that was asked for, get such bands from two starts, and keep the lower. Those have 7 to 35 images between their ends, whatever number the run has set, and springs of 5 eV/Å². FIRE moves them whole for up to 250 steps, and only then do their top images climb, by BFGS. They are given up 220 minutes into the search, and in this potential the search's other two limits on time are 180 minutes longer than usual.", "Fixed settings of DFT's correction of a hop: it takes up to 10 quasi-Newton steps, which start from the potential's force constants and move no atom over 0.2 Å. They end once the next is predicted to change the energy by under 0.02 eV, or 0.06 after the last that is allowed, and that change is added. A saddle whose first forces reach 0.15 eV/Å (rms) is also tested by a step off it, if any step is left.", "The values leave out spin–orbit coupling.", "The remaining notes are on the crystal's structure and ground state.", "A real form can lie above another if it is made at high pressure or temperature. DFT can also misrank two forms, as r²SCAN puts rutile above anatase, and hcp Co above bcc.", "With spin–orbit coupling a gap in r²SCAN is usually too narrow, so it needn't be nearer the real one than the gap without."], "caution": "Some of these results are doubtful; see the notes after them.", "structure": {"cell": {"a": 7.851, "c": 5.637}, "sites": [["Bi", "8e", 0.0271, 0.2586, 0.243], ["O", "4d", 0, 0.5, 0.4018], ["O", "8e", 0.1794, 0.2111, 0.5467]], "relaxed_in": "r²SCAN", "starting_structure": "a measured one from the Crystallography Open Database"}, "values": {"barrier_eV": 0.92, "path_crosses_the_crystal": "in the (1 −1 0) plane", "hops_calculated_in_DFT": [{"between": "two Bi sites", "length_Å": 4.08, "direction": "in the ab plane", "saddle_above_the_lowest_form_eV": 0.9}, {"between": "two Bi sites", "length_Å": 3.69, "saddle_above_the_lowest_form_eV": 0.92}, {"between": "two Bi sites", "length_Å": 3.81, "direction": "in the ab plane", "saddle_above_the_lowest_form_eV": 1.89}], "energy_above_the_lowest_form_eV": {"the plain vacancy": 0.0, "the form that turned up along a path": 0.14}, "neighbours_of_the_moving_ion": {"at_the_limiting_saddle": "4 O at 2.13 to 2.26 Å", "nearest_other_atom_there": "O at 2.89 Å", "nearest_O_when_it_is_on_its_lattice_site": "4 at 2.11 to 2.38 Å"}, "by_the_learned_potential_alone": {"barrier_without_size_correction_eV": null, "energies_along_the_limiting_hop_without_size_correction_eV": [0.57, 0.58, 0.64, 0.31, 0.1, 0.02, 0.07, 0.3, 0.9, 1.29, 1.31, 1.3, 1.26, 1.22, 1.19, 1.16, 1.12, 1.05, 1.05, 1.04, 0.63, 0.27, 0.16, 0.24, 0.4, 0.58, 1.11, 1.27, 1.05, 0.89, 0.79, 0.71, 0.64, 0.58, 0.57, 0.57, 0.56], "limiting_hop_bows_by_Å": 0.8}}, "ground_state": {"method": "r²SCAN", "program": "dft", "energy_above_hull_meV_per_atom": 8, "magnetic_order": "none"}, "notes_on_the_results": {"notes": ["As the potential relaxes it in this supercell, without DFT, the vacancy can rest in several forms. The lowest turned up only along one of the paths, and is on a single site (2 atoms of O have moved up to 1.3 Å). Another, which is 0.56 eV higher, is on a single site. As DFT relaxed the form that turned up along a path, an atom moved 0.9 Å, so its energy may be another form's.", "The potential, which knows no charge, moves atoms of another element by over 0.7 Å, so DFT also started the charged vacancy without that move. From both starts DFT left those atoms in the same places, to within 0.6 Å, though these needn't be where the potential put them.", "The potential's figures are counted from its own lowest form, which it puts 0.56 eV below the one that is lowest in r²SCAN.", "The path passes a resting place that DFT didn't calculate, and that the potential, on a structure that it alone relaxed, puts within 0.16 eV of the lowest form. If DFT had it lower than that form, the barrier would be higher by the difference.", "The barrier isn't corrected for the strain between the defect and its periodic copies, which is often worth 0.1 eV. The potential's correction, from a cell of 320 atoms (19.3 Å), wasn't applied, since the potential misses r²SCAN's energy for a form or saddle here by over 0.2 eV. With the larger cell's energies, the potential's own barrier would go from 1.31 to 0.87 eV. No elastic band was run there, and its forms and saddles were only relaxed again, so one of them may have turned into another.", "In the potential, and before any correction for the cell's size, the limiting hop has a resting place on the way, 1.14 eV below the saddle.", "On the potential's vacancy and saddle, r²SCAN found forces of 0.15 eV/Å (rms). Relaxing them in r²SCAN moved atoms by up to 0.20 Å. That took 1 step for the vacancy and 1 step for the saddle.", "Of 9 candidate hops, the potential has a finished band for 5. With no correction for the cell's size, it has the limiting hop's top at 1.31 eV. The lowest hop that this calculation left to the potential is one of 3.98 Å, with its top at 2.27 eV. Those with no finished band include one of 4.09 Å, whose roughly relaxed middle lies at 1.58 eV.", "No barrier is given for all three directions, since in the learned potential PET-MAD the atoms round the vacancy rearrange too far for it to be followed from site to site, which can be a sign that the crystal itself is unstable.", "The potential's own barrier has no value, since the vacancy's forms shift against each other by 1.26 eV between supercells of 80 and 320 atoms. Taken as they stand, its energies give 1.31 eV in this supercell.", "The remaining notes are on the crystal's structure and ground state.", "The crystal lies 8 meV per atom above another structure of this formula, a measured one (COD 1526458) in space group P2_1/c.", "Without spin–orbit coupling, a wide gap in r²SCAN of an oxide of Bi is typically within about 10% of the measured edge of absorption."]}, "run_times": {"this_property": ["The learned potential PET-MAD, relaxations and nudged elastic bands for a vacancy's hops, then single points of the smaller cell in PET-OMat (79 atoms, at least 5 paths, minima and saddles relaxed again with 319 atoms): 2.6 h on 16 vCPUs (Intel Xeon).", "The learned potential PET-MAD, finite-difference Hessian to precondition DFT's steps, 6 runs (79 atoms): 51 to 63 s each on 4 vCPUs (Intel Xeon), summing to 5.5 min.", "r²SCAN single point, 3 runs (79 atoms, 1 k-point, charged cell): 74 to 77 s each on 4 vCPUs (AMD EPYC), summing to 3.8 min.", "r²SCAN single point, 38 runs (79 atoms, 1 k-point, charged cell): 27 to 41 s each on 4 vCPUs (AMD EPYC), summing to 20 min.", "Together these used 44 vCPU-hours."]}}